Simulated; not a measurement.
{"step": "IrH(PF3)* → Ir(PF3)* + H*", "face": "Ir(111)", "about": "Part of a network of reactions for the thermal atomic layer deposition of Ir on itself. The slab was cut from the crystal at rev-vdW-DF2's lattice (a = 3.859 Å), and is 11.1 Å thick, with its lowest 67% of atoms held. In rev-vdW-DF2's tests of this slab with Cl, CO and an adatom, a finer k-mesh than the energies' moved an energy of adsorption by up to 0.02 eV (1.0%), a wider cell (where the site was the same) by 0.05 eV (2.3%), and more held layers by 0.06 eV (2.9%), where the percentages are of those energies' mean size.", "method": "Plane-wave PAW DFT in our DFT code. rev-vdW-DF2 made the structures and vibrations, from starts that learned potentials proposed, and r²SCAN+rVV10, optB88-vdW and RPBE are single points on those structures. optB88-vdW is close kin to rev-vdW-DF2, so their agreement shows little, and RPBE has no dispersion, so it binds large fragments too weakly. A star marks what is adsorbed. Each fragment is alone in its cell on a clean face, where a film that grows is crowded and rough. Energies are electronic, with no zero-point energy unless they say so. The slab is Ir96, with its lowest 64 atoms held, in a cell of 1.03 nm² by 30 Å, with a dipole correction. Its k-mesh is 2×2 shifted for structures and 3×3 shifted for energies, which are extrapolated from a Gaussian smearing of 0.2 eV. Each energy had a search for lower electronic states. rev-vdW-DF2's also tested for a magnet, and the other methods have spin only where it found one. Wavenumbers are with the slab held still, so by the reduced mass the stretch of a bond to one of its atoms is too low, by up to about half where that atom is much the lighter. Reactants and products are each at their lowest found, and apart, from runs that aren't among those timed here. Atoms count as bonded within 1.22 times the sum of their covalent radii plus 0.1 Å, and hollows of different stacking aren't told apart.", "search": "The learned potential PET-MAD began 18 scans and 40 guesses with the bonds half made, and refined the lowest, which it also tried at 24 other places. Another learned potential climbed from 32 copies of the lowest tops. DFT tried 3 of the lowest paths, and a lower one may exist. Moves between sites and conformers are taken to be faster than the step. One calculator jumped between all these structures, which is the likely cause of any warning on its trajectory's energy.", "known_errors": ["Against 15 barriers of small molecules on Ru, Rh, Ir and NiAl, derived from measurements (three are those of functionals that match molecular beams, one of them RPBE), the mean absolute error was 0.41 eV (46% of the mean size) in rev-vdW-DF2, 0.50 (55%) in r²SCAN+rVV10, 0.35 (39%) in optB88-vdW and 0.16 (18%) in RPBE. On average rev-vdW-DF2 put the 7 from the gas 0.56 eV (77%) too low, the 5 splittings on the surface 0.29 eV (31%) too low and the 3 recombinations 0.28 eV (22%) too high. In rev-vdW-DF2, 29 differences between them of over 0.2 eV (0.87 on average) were 58% off, and 86% had the right sign. So rev-vdW-DF2 missed our pass mark (0.2 eV and 25%, with differences under 50% off and 85% right in sign). RPBE met it. Trends between faces are barely tested. No measured case had a halogen, a precursor or a large ligand, or was on Mo or a silicide.", "In all 26 whole reactions that were checked against tabulated enthalpies (of metal halides, carbonyls and RuO₄), all four methods put the way from the gaseous precursor to the film too far uphill, by a mean 1.6 to 1.9 eV a molecule (47% to 57% of the mean size). Their spread doesn't show this error, and how it's shared among the steps is unknown.", "A random 162 steps were searched again on PET-MAD alone, about three times as hard and from another seed. In rev-vdW-DF2 its top was over 0.1 eV lower (about 14% of a typical barrier) in 24, and that much higher in 11. Only 10 of the lower ones were converged saddles that lead to the products, and those were at most 0.5 eV lower.", "As a test of the program alone, VASP made r²SCAN+rVV10 single points on the same structures for 1099 steps of smaller fragments without spin. Its barriers differed from our DFT code's by a mean 0.004 eV (0.6% of their mean size), and by at most 0.03."], "outcome": "The top is a saddle that was converged on DFT's forces, with a negative curvature along its mode. DFT relaxations from its two sides gave the structures before and after it. Those could stop at 0.05 eV/Å, so either may be a shelf and no true minimum.", "top_above_the_reactants_eV": {"rev-vdW-DF2": 0.31, "r²SCAN+rVV10": 0.32, "optB88-vdW": 0.33, "RPBE": 0.4, "range": "0.09 eV, 26% of their mean size (0.02 eV without RPBE)"}, "reaction_energy_eV": {"rev-vdW-DF2": 0.13, "r²SCAN+rVV10": 0.13, "optB88-vdW": 0.12, "RPBE": 0.18, "range": "0.06 eV, 43% of their mean size (0.01 eV without RPBE)", "signs": "agree"}, "rates": {"about": "By transition-state theory, at kT/h over the highest in free energy of the top and the two sides, with no tunnelling, diffusion or count of equivalent paths. Where two fragments meet, a constant is per site, and is to be multiplied by both coverages. The adsorbate's atoms vibrate harmonically on a rigid slab, with imaginary modes and those under 50 cm⁻¹ raised to that, which understates the entropy of what is loosely bound.", "°C": [200, 300, 400], "forward": {"rev-vdW-DF2_zero_point_change_to_the_top_eV": -0.07, "rev-vdW-DF2_prefactor_over_the_top_at_300_°C_per_s": "8.8e+12", "log10_rate_constant_per_s": {"rev-vdW-DF2": [10.3, 10.8, 11.2], "r²SCAN+rVV10": [10.3, 10.8, 11.2], "optB88-vdW": [10.2, 10.7, 11.1], "RPBE": [9.4, 10.1, 10.5], "range": [0.9, 0.7, 0.7], "range_without_RPBE": [0.1, 0.1, 0.1]}}, "backward": {"rev-vdW-DF2_zero_point_change_to_the_top_eV": -0.05, "rev-vdW-DF2_prefactor_over_the_top_at_300_°C_per_s": "8.6e+12", "log10_rate_constant_per_s": {"rev-vdW-DF2": [11.5, 11.8, 12.0], "r²SCAN+rVV10": [11.5, 11.8, 12.0], "optB88-vdW": [11.3, 11.6, 11.9], "RPBE": [11.2, 11.5, 11.7], "range": [0.3, 0.3, 0.3], "range_without_RPBE": [0.2, 0.2, 0.1]}}}, "in_rev-vdW-DF2": {"apart": {"IrH(PF3)*": "Ir to 3 Ir", "Ir(PF3)*": "Ir to 3 Ir", "H*": "H to 1 Ir"}, "along_the_path": {"before": {"eV_against_the_top_on_the_structures_mesh": -0.25, "parting_Ir1–H6_Å": 1.9, "bonded": "Ir to 3 Ir; H to 1 Ir"}, "top": {"eV_against_the_top_on_the_structures_mesh": 0.0, "parting_Ir1–H6_Å": 2.89, "bonded": "Ir to 3 Ir; H to 1 Ir"}, "after": {"eV_against_the_top_on_the_structures_mesh": -0.01, "parting_Ir1–H6_Å": 3.07, "bonded": "Ir to 3 Ir; H to 2 Ir"}}, "at_the_top": {"bonds_to_the_slab_Å": {"Ir1–Ir(s)": [2.52, 2.53, 2.65], "H6–Ir(s)": [1.67]}, "own_bonds_Å": {"Ir1–P3": 2.16, "F2–P3": 1.58, "P3–F4": 1.58, "P3–F5": 1.58}, "bader_charge_e": -0.08, "bader_charges_e": {"Ir1": -0.07, "F2": -0.79, "P3": 2.45, "F4": -0.8, "F5": -0.8, "H6": -0.07}, "work_function_eV": {"clean": 5.75, "with_it": 5.61}, "d_band_centre_of_the_bonded_atoms_when_clean_eV": -2.13, "largest_move_of_a_slab_atom_Å": 0.11, "wavenumbers_cm-1": "410i 15 29 41 74 78 130 198 206 252 288 350 351 503 820 829 830 1714", "structure_Å": "Ir1 0.00 0.00 2.03; F2 -0.03 -1.27 5.01; P3 -0.04 -1.61 3.46; F4 -1.25 -2.61 3.47; F5 1.13 -2.67 3.47; H6 0.50 2.77 1.35; Ir(s) -1.45 -0.64 0.05; Ir(s) -0.03 1.81 0.09; Ir(s) 1.42 -0.66 0.05"}}, "run_times": ["a search for a fragment's poses with the learned potential PET-MAD (102 atoms): 1,141 s on 16 vCPUs (AMD EPYC).", "a search for a step's saddles with the learned potential PET-MAD (102 atoms): 1,773 s on 16 vCPUs (AMD EPYC).", "rev-vdW-DF2 search for a saddle and its ends in our DFT code, with the learned potential PET-MAD choosing the steps (102 atoms): 2,010 s on 16 vCPUs (AMD EPYC).", "rev-vdW-DF2 relaxation of a slab in our DFT code (96 atoms): 58 s on 16 vCPUs (AMD EPYC).", "rev-vdW-DF2 single point on a slab in our DFT code, with a search for lower electronic states, 3 runs (96 to 102 atoms): 37 to 931 s each on 16 vCPUs (AMD EPYC).", "r²SCAN+rVV10 single point on a slab in our DFT code, with a search for lower electronic states, 2 runs (96 to 102 atoms): 257 to 276 s each on 16 vCPUs (AMD EPYC).", "optB88-vdW single point on a slab in our DFT code, with a search for lower electronic states, 2 runs (96 to 102 atoms): 70 to 130 s each on 16 vCPUs (AMD EPYC).", "RPBE single point on a slab in our DFT code, with a search for lower electronic states, 2 runs (96 to 102 atoms): 52 to 117 s each on 16 vCPUs (AMD EPYC).", "searches for saddles and their ends with a learned potential, and not DFT (102 atoms): 17 s on one shared H100.", "rev-vdW-DF2 force constants of an adsorbate by finite differences in our DFT code (102 atoms): 1,554 s on 16 vCPUs (AMD EPYC)."]}